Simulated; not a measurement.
{"formula": "Ga2Se3", "space_group": "Cc", "property": "relaxed structure and ground state", "method": {"name": "optB86b-vdW", "program": "VASP 6.6.1", "in_general": "The crystal is relaxed with density functional theory in VASP, a plane-wave PAW code, using optB86b-vdW, a nonlocal van der Waals functional, with spin. DFT starts from a learned potential's guess (PET-MAD or PET-OMat) where that lies near the starting structure, and from the starting structure too where the guess goes far. A few collinear magnetic orders are tried wherever a moment survives, and the relaxation keeps the starting symmetry unless such an order lowers it. All this is at 0 K, for perfectly ordered crystals, without zero-point energy, spin–orbit coupling or a Hubbard U. VASP gives the energies, forces and stresses, and our own optimiser moves the atoms and the cell, with the stress corrected for the finite cutoff."}, "values": {"volume_Å3_per_atom": 25.01, "density_g_per_cm3": 5.0, "formation_energy_eV_per_atom": -0.565, "band_gap_eV": 0.97, "least_direct_gap_eV": 0.97, "magnetic_order": "none"}, "structure": {"cell": {"a": 6.717, "b": 11.74, "c": 6.703, "beta": 108.85}, "sites": [["Ga", "4a", 0, 0.0856, 0], ["Ga", "4a", 0.0307, 0.2521, 0.5041], ["Se", "4a", 0.1291, 0.4185, 0.3578], ["Se", "4a", 0.1407, 0.2632, 0.8931], ["Se", "4a", 0.1716, 0.0781, 0.3882]], "relaxed_in": "optB86b-vdW", "starting_structure": "a measured one from the Crystallography Open Database", "before_relaxation": {"space_group": "Cc", "cell": {"a": 6.66, "b": 11.65, "c": 6.66, "beta": 108.12}, "sites": [["Ga", "4a", 0, 0.0798, 0], ["Ga", "4a", 0.0301, 0.2568, 0.5033], ["Se", "4a", 0.1312, 0.4207, 0.3632], ["Se", "4a", 0.1411, 0.2572, 0.8927], ["Se", "4a", 0.1678, 0.0818, 0.3884]]}}, "measured": ["Measured at an unlisted temperature: a = 6.660 Å, b = 11.650 Å, c = 6.660 Å and β = 108.12° (Acta Crystallographica C 39, 968, 1983; COD 2020137). The relaxed volume is 1.9% larger. In the measured cell, the relaxed fractional coordinates put every atom within 0.08 Å of its measured place."], "notes_on_the_results": {"notes": ["Relaxed Ga₂Se₃: space group Cc, 10 atoms in the primitive cell, 25.01 Å³ per atom, 5.00 g/cm³", "Neighbours: Ga1 has 4 Se (1 at 2.36, 2 at 2.48 and 1 at 2.49 Å) [GaSe₄ tetrahedron, angles 101 to 120°]. Ga2 has 4 Se at 2.37 to 2.49 Å [GaSe₄ tetrahedron, angles 104 to 111°]. Se1 has 2 Ga at 2.36 and 2.37 Å (102° apart). Se2 has 3 Ga (1 at 2.47 and 2 at 2.49 Å). Se3 has 3 Ga at 2.48 Å. The shortest Ga–Ga distance is 3.69 Å.", "Formation energy: −0.565 eV per atom, from α-Ga (space group Cmce) and trigonal Se (space group P3_121).", "Magnetism: no moments survive from a start with parallel spins.", "Band gap (optB86b-vdW): 0.97 eV, direct, at Γ."]}, "run_times": {"this_calculation": ["VASP, optB86b-vdW single point, 2 runs (10 atoms): 49 s (100 k-points) and 58 s (3×3×3 k-mesh, spin-polarised, light settings) on 16 vCPUs.", "The learned potential PET-OMat, finite-difference Hessian to precondition DFT's relaxation, 2 runs (10 atoms): 7 s each on 4 vCPUs (AMD EPYC).", "VASP, optB86b-vdW relaxation, 2 runs (10 atoms, 3 steps): 93 s (3×3×3 k-mesh) and 2.9 min (36 k-points) on 16 vCPUs (Intel Xeon).", "VASP, optB86b-vdW single point with band energies (10 atoms, 96 k-points, bands at 155 k-points): 1.9 min on 16 vCPUs (AMD EPYC).", "Together these used 2.2 vCPU-hours."]}}